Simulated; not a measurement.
{"formula": "Rb5TaS4F2", "space_group": "Amm2", "property": "refractive index and optical absorption", "method": {"name": "r²SCAN+rVV10 by independent particles, moved to HSE06's gap, without excitons, local fields, phonons or spin–orbit coupling", "program": "dft", "known_error": "In our tests on 54 crystals with direct gaps over 1.2 eV, it missed the refractive index measured below the gap by 3% on average, while Abbe numbers were about a quarter too high, and absorption near the edge was often only half the measured."}, "notes": ["The onsets share the error of HSE06's gap. We have no test on such crystals, and in our tests on other compounds of early transition metals HSE06 was usually wider than the measured gap, mostly an edge of absorption, by 0.4 to 1.0 eV.", "Coordinates of k are in the reciprocal axes of the conventional cell.", "The remaining notes are on the crystal's structure and ground state.", "The gap in r²SCAN+rVV10 is typically 20 to 30% too narrow, by our tests."], "structure": {"cell": {"a": 8.475, "b": 12.15, "c": 7.314}, "sites": [["Rb", "2a", 0, 0, 0], ["Rb", "8f", 0.2251, 0.2039, 0.3928], ["Ta", "2b", 0.5, 0, 0.8832], ["S", "4c", 0.2793, 0, 0.7039], ["S", "4e", 0.5, 0.1481, 0.0726], ["F", "4d", 0, 0.2054, 0.1263]], "relaxed_in": "r²SCAN+rVV10", "starting_structure": "a calculated one from the Alexandria database"}, "values": {"refractive_index_at_long_wavelengths": 1.79, "electronic_permittivity": 3.21, "refractive_index_at_589_nm": 1.85, "refractive_index_at_589_nm_by_polarisation": {"along a": 1.86, "along b": 1.85, "along c": 1.86}, "birefringence_at_long_wavelengths": 0.015, "birefringence_at_589_nm": 0.016, "abbe_number": 17, "onset_of_direct_absorption_at_1_per_μm_eV": 4.06, "onset_above_band_gap_eV": 0.03, "onset_of_direct_absorption_at_10_per_μm_eV": 4.26, "direct_absorption_at_589_nm_per_μm": 0, "efficiency_of_an_ideal_solar_cell_0.5_μm_thick_by_direct_absorption_percent": 0.0}, "ground_state": {"method": "r²SCAN+rVV10", "program": "dft", "energy_above_hull_meV_per_atom": 67, "magnetic_order": "none"}, "notes_on_the_results": {"notes": ["Every transition is moved up by 0.67 eV, which makes the least direct gap 4.03 eV, as in HSE06. That is also its band gap.", "The transition across r²SCAN+rVV10's least direct gap, at the zone-boundary point k = (0.5, 1, 0), is weak: its Kane energy 2|p|²/m is 0.15 eV, as a mean over polarisations (0.45 along a, 0.00 along b and 0.00 along c). The first transition at that point whose mean Kane energy is 1 eV or more lies 0.25 eV higher.", "Some polarisation reaches 1 per μm at 4.06 eV, and at 4.25 eV all of them do, a spread of 0.20 eV. By axis, it is first reached at 4.06 eV along a, 4.06 eV along b and 4.25 eV along c.", "Up to 11 eV, the mean ε₂, smoothed by 0.1 eV, has 5 peaks, of which the lowest in energy and the most prominent are 4.8 at 4.5 eV, 3.1 at 5.4 eV, 3.0 at 6.3 eV and 4.0 at 7.4 eV."]}, "run_times": {"this_property": ["HSE06 single point with band energies (12 atoms, 3×3×3 k-mesh, bands at 5 k-points): 28 s on 16 vCPUs (Intel Xeon).", "r²SCAN+rVV10 single point with independent-particle optics (12 atoms, 48 k-points, 119 bands, k·p interpolation between the k-points): 1.8 min on 4 vCPUs (Intel Xeon).", "r²SCAN+rVV10 single point with independent-particle optics (12 atoms, 48 k-points, 1 k-point for the optics, 33 empty bands): 48 s on 4 vCPUs (Intel Xeon).", "Together these used 18 vCPU-minutes."]}}